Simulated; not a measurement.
{"formula": "Ni5CuB2", "space_group": "Immm", "property": "electric field gradients and quadrupole couplings", "method": {"name": "r²SCAN", "program": "our DFT code", "known_error": "In our tests on 74 crystals, 83 quadrupole couplings of various elements lay typically 10% from the measured ones, and within 25% four times in five, though small ones can be far off."}, "notes": ["The gradients are for atoms at rest. Vzz is the tensor's principal value of largest size. A coupling is the size of eQVzz/h, for the isotope's tabulated quadrupole moment Q (Stone, IAEA, INDC(NDS)-0833, 2021). A site's number counts its element's sites in the structure's order."], "caution": "Some of these results are doubtful; see the notes after them.", "values": {"sites": {"Ni1": {"Vzz_1e21_V_per_m2": 1.32, "asymmetry": 0.23, "isotope": "61Ni", "quadrupole_coupling_size_MHz": 5.18, "highest_NQR_line_MHz": 2.61}, "Ni2": {"Vzz_1e21_V_per_m2": -2.14, "asymmetry": 0.58, "isotope": "61Ni", "quadrupole_coupling_size_MHz": 8.4, "highest_NQR_line_MHz": 4.43}, "Cu": {"Vzz_1e21_V_per_m2": 2.83, "asymmetry": 0.79, "Vzz_axis": "along c", "isotope": "63Cu", "quadrupole_coupling_size_MHz": 15.0, "highest_NQR_line_MHz": 8.26}, "B": {"Vzz_1e21_V_per_m2": 0.15, "asymmetry": 0.86, "isotope": "11B", "quadrupole_coupling_size_MHz": 0.151, "highest_NQR_line_MHz": 0.084}}}, "structure": {"cell": {"a": 2.998, "b": 5.04, "c": 10.309}, "sites": [["Ni", "2a", 0, 0, 0], ["Ni", "8l", 0, 0.2526, 0.3482], ["Cu", "2d", 0.5, 0, 0.5], ["B", "4i", 0, 0, 0.1973]], "relaxed_in": "r²SCAN", "starting_structure": "a calculated one from the Alexandria database"}, "ground_state": {"method": "r²SCAN", "program": "our DFT code", "energy_above_hull_meV_per_atom": 86, "magnetic_order": "none"}, "notes_on_the_results": {"notes": ["By Löwdin's projections, Cu's d orbitals hold 9.76 electrons, and dxy + dx²−y² − (dxz + dyz)/2 − dz² is 0.00, with z along the axis of Vzz. These counts move charge from anions to cations, so they compare only between sites with like neighbours, and to about 0.03 electron. A positive imbalance makes Vzz more positive, but uneven p orbitals, which aren't counted, often outweigh it.", "The gradient at Ni1 and Ni2 is less sure than the known error says. In our repeats of gradients over 0.3 × 10²¹ V/m² that passed our other checks, our DFT code's and VASP's sizes differed by over a quarter at 17 of 48 sites of Ni and 12 of 44 of Ir, against 4% of all others.", "At Ni1, Ni2 and B, a coarser mesh of k-points may change the gradient by up to a quarter, or by 0.04 × 10²¹ V/m² where it is small.", "Where the asymmetry is near 1, Vzz's sign and axis say little."]}, "run_times": {"this_property": ["Our DFT code, r²SCAN single point with electric field gradients, 2 runs (8 atoms): 18 s (5,184 k-points) and 18 s (3,000 k-points) on 16 vCPUs (AMD EPYC).", "Our DFT code, r²SCAN single point (8 atoms, 1,080 k-points): 41 s on 4 vCPUs (Intel Xeon).", "Together these used 12 vCPU-minutes."]}}